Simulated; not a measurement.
{"step": "RuCl4* + H* → RuCl3* + HCl*", "covered_by": "H*, 12 in the cell, or 12.3 a nm²", "face": "CsCl-type RuSi(110)", "about": "Part of a network of reactions for the thermal atomic layer deposition of RuSi on itself. The slab was cut from the crystal at rev-vdW-DF2's lattice (a = 2.931 Å), and is 6.3 Å thick, with its lowest 50% of atoms held and Ru and Si outermost. In rev-vdW-DF2 it had the lowest surface energy of 8 endings of 5 low-index faces that aren't polar, each in its smallest cell, at chemical potentials midway between those of the film's equilibria with its two neighbouring solids. In rev-vdW-DF2's tests of this slab with Cl, CO and an adatom, a finer k-mesh than the energies' moved an energy of adsorption by up to 0.03 eV (1.5%), a wider cell (where the site was the same) by 0.02 eV (1.1%), and more held layers by 0.04 eV (2.2%), where the percentages are of those energies' mean size. The film is taken to be this form of the crystal, though it may grow in another, or be amorphous.", "method": "Plane-wave PAW DFT in our DFT code. rev-vdW-DF2 made the structures and vibrations, from starts that learned potentials proposed, and r²SCAN+rVV10, optB88-vdW and RPBE are single points on those structures. optB88-vdW is close kin to rev-vdW-DF2, so their agreement shows little. RPBE has no dispersion, so it binds large fragments too weakly, to the slab and to each other. A star marks what is adsorbed. Energies are electronic, with no zero-point energy unless they say so. PET-MAD ran with D3 dispersion. The slab is Ru32Si32, with its lowest 32 atoms held, in a cell of 0.97 nm² by 22.5 Å, with a dipole correction. Its k-mesh is 2×2 shifted for structures and 3×3 for energies, which are extrapolated from a Gaussian smearing of 0.2 eV. Each energy had a search for lower electronic states. rev-vdW-DF2's also tested for a magnet, and the other methods have spin only where it found one. In a bond or a structure the slab's atoms are marked (s) and the layer's (l), and z is from the slab's highest atom under the layer alone. Atoms count as bonded within 1.22 times the sum of their covalent radii plus 0.1 Å, and hollows of different stacking aren't told apart. Wavenumbers are with the slab held still, so by the reduced mass the stretch of a bond to one of its atoms is too low, by up to about half where that atom is much the lighter. The layer is held still too, so the stretch of a heavy atom's bond to one of its light atoms can be several times too low. The layer's copies are spectators, and whatever the equation names is added to them. Every structure has that same count, which stay whole on the slab but are arranged anew, and its energy is taken against the layer alone, as its own search arranged it, which needn't be the lowest way. What is added can squeeze the spectators into the rest of a small cell, which can cost more than on a wide face at this coverage. Only a metal atom that is added, bare or in a complex, may bond to spectators, and not if one of its ligands is their like. Any other bond to one counts as another species, and so as another step. Whether such a layer would form, or last at a process's temperature, isn't tested here. Each reactant and product is at its lowest found, in a cell of its own with the whole layer. But RuCl4* was sought by landing the free molecule, so a lower form may lie behind a barrier. A path may pass through such a form, and the values still count from the given one.", "the_layer_alone_in_rev-vdW-DF2": {"copies_by_their_bonds": {"H to 1 Ru": 12}}, "search": "The learned potential PET-MAD began 18 scans and 40 guesses with the bonds half made, tried tops in 96 further arrangements of the spectators, and refined the lowest. DFT tried 3 of its lowest paths, and a lower one may exist. Moves between sites, of the spectators too, are taken to be faster than the step.", "known_errors": ["Against 15 barriers of small molecules on Ru, Rh, Ir and NiAl, derived from measurements (three are those of functionals that match molecular beams, one of them RPBE), the mean absolute error was 0.41 eV (46% of the mean size) in rev-vdW-DF2, 0.50 (55%) in r²SCAN+rVV10, 0.35 (39%) in optB88-vdW and 0.16 (18%) in RPBE. On average rev-vdW-DF2 put the 7 from the gas 0.56 eV (77%) too low, the 5 splittings on the surface 0.29 eV (31%) too low and the 3 recombinations 0.28 eV (22%) too high. In rev-vdW-DF2, 29 differences between them of over 0.2 eV (0.87 on average) were 58% off, and 86% had the right sign. So rev-vdW-DF2 missed our pass mark (0.2 eV and 25%, with differences under 50% off and 85% right in sign). RPBE met it. Trends between faces are barely tested. No measured case had a halogen, a precursor or a large ligand, or was on Mo or a silicide.", "In all 26 whole reactions that were checked against tabulated enthalpies (of metal halides, carbonyls and RuO₄), all four methods put the way from the gaseous precursor to the film too far uphill, by a mean 1.6 to 1.9 eV a molecule (47% to 57% of the mean size). Their spread doesn't show this error, and how it's shared among the steps is unknown.", "That check is of clean faces. Among spectators only two values were checked, water's binding among O on Ru and CO's barrier to burning among O on Rh (with 0.44 of a layer, against the measured 0.5), and the mean absolute error was 0.18 eV (20% of the mean size) in rev-vdW-DF2, 0.33 (37%) in r²SCAN+rVV10, 0.18 (21%) in optB88-vdW and 0.27 (30%) in RPBE. These are too few for a pass.", "A lower arrangement may exist. A fragment that is no step's reactant has seldom had such a start.", "Of 161 random states and tops on covered faces, a search twice as long from another seed found one lower by over 0.1 eV for 29 (18%), by 1.12 eV at most, and only a higher one for 25. It found one for 1 of the 2 that had none.", "In 14 random cases with no spin in the narrower cells, VASP's r²SCAN+rVV10 gave the saddles' heights over their two ends within 0.008 eV of this program's on average (1.0% of their mean size), and 0.04 eV at worst."], "outcome": "The top is a saddle that was converged on DFT's forces, with a negative curvature along its mode. DFT relaxations from its two sides gave the structures before and after it. Those could stop at 0.05 eV/Å, so either may be a shelf and no true minimum.", "top_above_the_reactants_eV": {"covered": {"rev-vdW-DF2": 0.55, "r²SCAN+rVV10": 0.64}}, "rates": {"about": "By transition-state theory, at kT/h over the highest in free energy of the top and the two sides, with no tunnelling, diffusion or count of equivalent paths. Where two fragments meet, a constant is per site, and is to be multiplied by both coverages. The adsorbate's atoms vibrate harmonically on a rigid slab, with imaginary modes and those under 50 cm⁻¹ raised to that, which understates the entropy of what is loosely bound. They leave out the layer's own vibrations and the entropy of its arrangements. The products apart have no energy here, so no rise to them is counted.", "°C": [200, 300, 400], "forward": {"rev-vdW-DF2_zero_point_change_to_the_top_eV": -0.09, "rev-vdW-DF2_prefactor_over_the_top_at_300_°C_per_s": "3.5e+13", "log10_rate_constant_per_s": {"rev-vdW-DF2": [8.6, 9.5, 10.2], "r²SCAN+rVV10": [7.6, 8.7, 9.5], "optB88-vdW": [6.1, 7.5, 8.4], "RPBE": [13.0, 13.1, 13.1], "range": [6.9, 5.6, 4.7], "range_without_RPBE": [2.5, 2.0, 1.8]}}}, "in_rev-vdW-DF2": {"apart": {"RuCl4*": "Ru to 2 Ru and 1 Si; Cl to 1 Ru (×4)", "H*": "H to 1 Ru"}, "along_the_path": {"before": {"eV_against_the_top_on_the_structures_mesh": -0.3, "parting_Ru1–Cl5_Å": 2.37, "forming_Cl5–H6_Å": 2.27, "bonded": "Ru to 1 Ru and 2 Si; Cl to 1 Ru; Cl to 1 Si; H to 1 Ru"}, "top": {"eV_against_the_top_on_the_structures_mesh": 0.0, "parting_Ru1–Cl5_Å": 2.53, "forming_Cl5–H6_Å": 1.52, "bonded": "Ru to 1 Ru and 2 Si; Cl to 1 Ru; Cl to 1 Si"}, "after": {"eV_against_the_top_on_the_structures_mesh": -0.72, "parting_Ru1–Cl5_Å": 4.17, "forming_Cl5–H6_Å": 1.3, "bonded": "Ru to 1 Ru and 2 Si; Cl to 1 Ru; Cl to 1 Si; Ru to a spectator's H"}}, "at_the_top": {"bonds_to_the_slab_Å": {"Ru1–Si(s)": [2.38, 2.42], "Ru1–Ru(s)": [2.98], "Cl2–Ru(s)": [2.5], "Cl4–Si(s)": [2.32]}, "own_bonds_Å": {"Ru1–Cl2": 2.43, "Ru1–Cl3": 2.34, "Ru1–Cl4": 2.38, "Ru1–Cl5": 2.53, "Ru1–H6": 1.94, "Cl5–H6": 1.52}, "bader_charge_e": -1.18, "bader_charges_e": {"Ru1": 0.32, "Cl2": -0.41, "Cl3": -0.46, "Cl4": -0.5, "Cl5": -0.33, "H6": 0.2}, "work_function_eV": {"the_layer_alone": 5.13, "with_it": 6.12}, "wavenumbers_cm-1": "450i 53 62 78 89 90 134 149 162 172 207 220 240 264 309 331 578 940", "to_the_nearest_spectators_Å": ["H6–H(l) 1.40", "Cl4–H(l) 2.47", "Cl4–H(l) 2.57"]}}, "notes": ["The clean face's top is no saddle."], "doubts": ["Some of these results are doubtful; see the notes after them."], "notes_on_the_results": {"doubts": ["RuCl4*, with the layer, moves an atom of the slab by about 1.3 Å, so it doesn't simply lie on the face as that was cut."]}, "run_times": ["a search for a fragment's layers with the learned potential PET-MAD (87 atoms): 1,477 s on 16 vCPUs (AMD EPYC).", "anneals by molecular dynamics, and relaxations with a learned potential, and not DFT (76 atoms): 94 s on one shared H100.", "relaxations with a learned potential, and not DFT (76 atoms): 1 s on one shared H100.", "rev-vdW-DF2 relaxation of a slab in our DFT code, 5 runs (76 atoms): 40 to 90 s each on 16 vCPUs (AMD EPYC, Intel Xeon).", "rev-vdW-DF2 single point on a slab in our DFT code, with a search for lower electronic states, 3 runs (76 to 82 atoms): 12 to 292 s each on 16 vCPUs (AMD EPYC, Intel Xeon).", "a search for a fragment's poses with the learned potential PET-MAD (69 atoms): 687 s on 16 vCPUs (AMD EPYC).", "a search for a step's saddles with the learned potential PET-MAD, 2 runs (70 to 82 atoms): 1,722 to 3,364 s each on 16 vCPUs (AMD EPYC, Intel Xeon).", "a search for a fragment's poses among spectators with the learned potential PET-MAD (81 atoms): 472 s on 16 vCPUs (Intel Xeon).", "rev-vdW-DF2 search for a saddle and its ends in our DFT code, with the learned potential PET-MAD choosing the steps (82 atoms): 2,434 s on 16 vCPUs (Intel Xeon).", "r²SCAN+rVV10 single point on a slab in our DFT code, with a search for lower electronic states, 2 runs (76 to 82 atoms): 99 to 164 s each on 16 vCPUs (AMD EPYC, Intel Xeon).", "optB88-vdW single point on a slab in our DFT code, with a search for lower electronic states, 2 runs (76 to 82 atoms): 37 to 85 s each on 16 vCPUs (AMD EPYC, Intel Xeon).", "RPBE single point on a slab in our DFT code, with a search for lower electronic states, 2 runs (76 to 82 atoms): 28 to 62 s each on 16 vCPUs (AMD EPYC, Intel Xeon).", "rev-vdW-DF2 force constants of an adsorbate by finite differences in our DFT code (82 atoms): 1,068 s on 16 vCPUs (Intel Xeon)."]}